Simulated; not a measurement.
{"formula": "VFeNiGa", "space_group": "I-4m2", "property": "orbital make-up of the electronic states", "method": {"name": "r²SCAN, with Löwdin's projections of the states", "program": "our DFT code", "known_error": "In our tests on 61 crystals, our DFT code and VASP agreed within 0.05 eV on a centre and 1 point on a share nine times in ten, but another choice of orbitals often changes a share by 10 to 60% of itself, and typically moves a centre by 0.1 eV, or by 0.3 for an early metal's d and 0.7 for a metal's p."}, "notes": ["Our DFT code projects the states on free atoms' orbitals, made orthogonal by Löwdin's method, and our own script averages over energy, so counts and shares are approximate.", "A shell's centre is the mean energy of the middle 80% of its filled states, over all its element's atoms, and its marks are the means around their 10% and 90% points. Its count includes its share of the bonds, so a formally empty shell has one too.", "Energies are from the Fermi level, and states are counted down to −12 eV, or −17 for V 3d, Ga 4s and Ga 4p. A shell may have gaps between its marks, so its centre is a mean and needn't be a level. Weight in a distant band can pull a mark far out, and the centre too.", "Densities of states are of both spins, and are converged to about 5%, except beside narrow peaks and in dips. Those at the Fermi level are averaged over about 0.1 eV, so beside a steep edge they take in its tail.", "The rest of the states lies in shells that aren't named, such as most elements' outer s, or in no orbital, as between the atoms. Most metals' empty p shells aren't projected on, so their neighbours' counts and shares take in part of that weight.", "The remaining notes are on the crystal's structure and ground state.", "r²SCAN puts the magnetic metals Cr, Fe and Co too low in energy beside many of their compounds, so one that has been made can seem unstable, most of all where that element is among its competing phases.", "r²SCAN can give a metal moments that are too large, or that the real one lacks, and can choose the wrong order."], "caution": "The crystal's structure or ground state is in some doubt; see the notes after the results.", "structure": {"cell": {"a": 4.062, "c": 5.824}, "sites": [["V", "2a", 0, 0, 0], ["Fe", "2c", 0, 0.5, 0.25], ["Ni", "2d", 0, 0.5, 0.75], ["Ga", "2b", 0, 0, 0.5]], "relaxed_in": "r²SCAN", "starting_structure": "a calculated one from the Alexandria database"}, "values": {"filled_shells": {"V 3d": {"electrons_per_atom": 3.9, "centre_eV": -2.31, "lower_mark_eV": -4.7, "upper_mark_eV": -0.5}, "Fe 3d": {"electrons_per_atom": 6.9, "centre_eV": -2.29, "lower_mark_eV": -4.2, "upper_mark_eV": -0.8}, "Ni 3d": {"electrons_per_atom": 8.8, "centre_eV": -2.52, "lower_mark_eV": -3.9, "upper_mark_eV": -1.0}, "Ga 4s": {"electrons_per_atom": 1.2, "centre_eV": -7.95, "lower_mark_eV": -9.6, "upper_mark_eV": -4.1}, "Ga 4p": {"electrons_per_atom": 2.8, "centre_eV": -3.86, "lower_mark_eV": -6.3, "upper_mark_eV": -1.3}}, "states_at_the_fermi_level_per_eV_per_atom": 0.64, "mean_states_per_eV_per_atom_in_ranges_from_the_fermi_level": {"−1.5 to 0 eV": 0.88, "−0.3 to 0 eV": 0.67, "0 to 0.3 eV": 0.56, "0 to 1.5 eV": 0.91}, "shares_at_the_fermi_level_percent": {"V 3d": 42, "Ni 3d": 32, "Fe 3d": 14, "Ga 4p": 7, "the rest": 5}, "states_at_the_fermi_level_per_eV_per_atom_of_its_element": {"V 3d": 1.08, "Fe 3d": 0.35, "Ni 3d": 0.82, "Ga 4s": 0.011, "Ga 4p": 0.17}}, "ground_state": {"method": "r²SCAN", "program": "our DFT code", "energy_above_hull_meV_per_atom": 38, "magnetic_order": "antiferromagnetic"}, "notes_on_the_results": {"notes": ["Within 1.5 eV of the Fermi level the density of states, per eV and atom and averaged over about 0.1 eV, is highest (1.37) at −1.15 eV. Within 1.5 eV of the Fermi level it is lowest (0.48) at −0.40 eV.", "The remaining notes are on the crystal's structure and ground state.", "The crystal's relaxation moved far from the starting structure.", "The crystal's structure is within 0.1 Å of space group F-43m."]}, "run_times": {"this_property": ["Our DFT code, r²SCAN single point with density of states (8 atoms, 486 k-points, 2,816-point k-mesh for the density of states, spin-polarised): 61 s on 16 vCPUs (AMD EPYC)."]}}